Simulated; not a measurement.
{"formula": "Ag2ZrIn", "space_group": "P4mm", "property": "electric field gradients and quadrupole couplings", "method": {"name": "r²SCAN", "program": "dft", "known_error": "In our tests on 74 crystals, 83 quadrupole couplings of various elements lay typically 10% from the measured ones, and within 25% four times in five, though small ones can be far off."}, "notes": ["The gradients are for atoms at rest. Vzz is the tensor's principal value of largest size. A coupling is the size of eQVzz/h, for the isotope's tabulated quadrupole moment Q (Stone, IAEA, INDC(NDS)-0833, 2021). A site's number counts its element's sites in the structure's order.", "Spin–orbit coupling is left out, which can move the gradients at and beside In. In our tests it moved some heavy elements' by next to nothing, and Bi's in Bi₂Se₃ by over half."], "caution": "Some of these results are doubtful; see the notes after them.", "values": {"sites": {"Ag1": {"Vzz_1e21_V_per_m2": null}, "Ag2": {"Vzz_1e21_V_per_m2": -3.13, "asymmetry": 0.0}, "Zr": {"Vzz_1e21_V_per_m2": 4.53, "asymmetry": 0.0, "isotope": "91Zr", "quadrupole_coupling_size_MHz": 19.3, "highest_NQR_line_MHz": 5.78}, "In": {"Vzz_1e21_V_per_m2": -3.39, "asymmetry": 0.0, "Vzz_axis": "along c", "isotope": "115In", "quadrupole_coupling_size_MHz": 63.3, "highest_NQR_line_MHz": 10.5}}}, "structure": {"cell": {"a": 3.182, "c": 7.774}, "sites": [["Ag", "1a", 0, 0, 0], ["Ag", "1b", 0.5, 0.5, 0.2282], ["Zr", "1a", 0, 0, 0.4826], ["In", "1b", 0.5, 0.5, 0.7554]], "relaxed_in": "r²SCAN", "starting_structure": "a calculated one from the Alexandria database"}, "ground_state": {"method": "r²SCAN", "program": "dft", "energy_above_hull_meV_per_atom": 99, "magnetic_order": "none"}, "notes_on_the_results": {"notes": ["In 10²¹ V/m², Vzz comes out as −0.05 (asymmetry 0.00) at Ag1. That isn't given as a value, since it changes much with the k-points.", "By Löwdin's projections, In's p orbital along the axis of Vzz holds 0.95 electrons, and the two across it 0.77 each on average. These counts move charge from anions to cations, so they compare only between sites with like neighbours, and to about 0.03 electron. In our tests an imbalance of under 0.2 electron followed the gradient poorly.", "At Ag2 and Zr, a coarser mesh of k-points may change the gradient by up to a quarter, or by 0.04 × 10²¹ V/m² where it is small.", "The remaining notes are on the crystal's structure and ground state.", "Another structure of this formula, one built by analogy in space group Fm-3m, lies 39 meV per atom below the crystal."]}, "run_times": {"this_property": ["r²SCAN single point with electric field gradients (4 atoms, 12,500 k-points): 36 s on 16 vCPUs (Intel Xeon).", "r²SCAN single point with electric field gradients (4 atoms, 5,054 k-points): 67 s on 4 vCPUs (Intel Xeon).", "r²SCAN single point (4 atoms, 2,700 k-points): 51 s on 4 vCPUs (Intel Xeon).", "Together these used 17 vCPU-minutes."]}}